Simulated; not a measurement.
{"formula": "AgIn2PSe2", "space_group": "I-4m2", "property": "point defect", "of": {"defect": "F on Se's site"}, "method": {"name": "r²SCAN+rVV10 supercell at one k-point, searched from several starting structures in PBEsol, corrected for its size, and set against HSE06's band edges", "program": "VASP 6.6.1, with our DFT code for the band edges and the permittivity, and pydefect 0.10.1 for the correction", "known_error": "Twenty donors' levels were 0.15 eV from measured ones on average, but the seven deeper than 0.1 eV were 0.4 off and the worst 1.4; formation energies were 0.5 eV off for Schottky and Frenkel pairs, nearly all in halides, and a like calculation of neutral oxygen vacancies was 0.8 eV off."}, "notes": ["Charges from +1 to −1 were calculated, in a supercell of 54 atoms whose images lie 12.5 Å apart. There, at one mean-value k-point, away from Γ, VASP relaxed eleven defect structures with PBEsol, and then, with r²SCAN+rVV10, the best at each charge that the defect held. A relaxation stops, often at its first step in the second functional, once it is predicted to gain under 4 meV more in the first or 8 meV in the second, and that gain is counted. One that runs out of steps may have up to 50 meV left. The size correction (after Kumagai and Oba) uses a static permittivity of 10.1 to 11.3 by axis, from our DFT code's perturbation theory with r²SCAN. That functional gives this crystal a direct gap of only 0.37 eV, so the permittivity is a rough one, from a coarse k-mesh that avoids the points of high symmetry.", "F₂ is taken as no richer than at 1000 K and 1 bar, and all else is at 0 K.", "Only the nearest neighbours are listed, so longer bonds may be left out.", "The remaining notes are on the crystal's structure and ground state.", "r²SCAN+rVV10 puts Cu's and Ag's filled d levels too high, so such a compound's gap is typically 0.6 to 1.1 eV too narrow, and can close."], "structure": {"cell": {"a": 4.18, "c": 18.456}, "sites": [["Ag", "2a", 0, 0, 0], ["In", "4e", 0, 0, 0.3289], ["P", "2c", 0, 0.5, 0.25], ["Se", "4f", 0, 0.5, 0.5865]], "relaxed_in": "r²SCAN+rVV10", "starting_structure": "a calculated one, made by putting other elements into a structure from the Materials Project or the Crystallography Open Database and relaxing it with the learned potential PET-OMat"}, "values": {"host_band_gap_eV": 0.86, "stable_charges": [1, 0], "transition_levels": [{"charges": "+1/0", "above_valence_band_eV": 0.85, "below_conduction_band_eV": 0.01, "kind": "shallow donor"}], "formation_energy_with_fermi_level_at_valence_band_top_eV": {"+1": 0.71, "0": 1.56, "-1": 2.52}, "formation_energy_with_fermi_level_in_mid_gap_eV": 1.14, "growth_for_these_energies": {"favours_the_defect": "most", "chemical_potentials_from_elements_at_0_K_eV": {"F": -3.56, "Se": -0.7}, "in_equilibrium_with": ["the phases into which the crystal would decompose, in its place", "elemental Ag", "solid AgP₂ from the Materials Project", "solid InP from the Materials Project", "solid AgIn₅Se₈ (structure by analogy)", "solid InF₃ from the Materials Project"]}}, "ground_state": {"method": "r²SCAN+rVV10", "program": "our DFT code", "energy_above_hull_meV_per_atom": 16, "magnetic_order": "none"}, "notes_on_the_results": {"notes": ["Aligned by the mean electrostatic potential, HSE06's valence-band top lies 0.34 eV below r²SCAN+rVV10's, and its conduction-band bottom 0.20 eV above r²SCAN+rVV10's, whose gap is 0.32 eV with the supercell's settings. Unless it is said below, a deep level stays put while those edges move, so its depth changes by that edge's shift.", "The level (+1/0) is shallow: no deeper state of its electron was found by a search that began in PBEsol, and a hydrogen-like model with a calculated band mass of 0.088 free-electron masses binds it by roughly 0.01 eV. No negative state was found to be stable in the gap (though the crossing (+1/−1) lies only 0.05 eV inside the conduction band).", "At a charge of +1, it has 2 In at 2.19 Å, where Se had 2 In at 2.61 Å and 2 Ag at 2.63 Å (of which 2 Ag are now 3.81 to 4.01 Å away), and lies 1.0 Å off the site.", "At a charge of −1 it or the atoms near it can rearrange, but the best such structure that was found misses being stable by 0.10 eV where it comes nearest: it has 2 In at 2.08 to 2.58 Å and 2 Ag at 2.50 to 2.57 Å, where Se had 2 In at 2.61 Å and 2 Ag at 2.63 Å, and lies 1.0 Å off the site, and one In atom has moved 0.8 Å towards the defect's site.", "These energies put the crystal 16 meV per atom above its competing phases of other formulas, which is within the functional's error, so it is taken as level with them, which narrows the chemical potentials' range or fixes them."]}, "run_times": {"this_property": ["Our DFT code, r²SCAN single point, 2 runs (6 atoms): 8 s (64 k-points) and 12 s (243 k-points) on 4 vCPUs (AMD EPYC).", "Our DFT code, r²SCAN single point with band energies, 4 runs (6 atoms): from 8 s (147 k-points, bands at 4 k-points) to 20 s (144 k-points, bands at 92 k-points) on 4 vCPUs (AMD EPYC), summing to 49 s.", "Our DFT code, HSE06 single point, 2 runs (6 atoms, 147 k-points): 35 to 42 s each on 16 vCPUs (AMD EPYC).", "Our DFT code, r²SCAN DFPT permittivity and Born charges with their ground state (6 atoms, 64 k-points): 3.1 min on 4 vCPUs (AMD EPYC).", "Our DFT code, r²SCAN DFPT Γ-point phonons with their ground state (6 atoms, 64 k-points): 12 min on 4 vCPUs (AMD EPYC).", "pydefect, finite-size charge corrections, 10 runs: 2 to 3 s each on 4 vCPUs, summing to 22 s.", "Its runs, timed or not, include those on the perfect crystal, and any on an element, but not those behind its hull of competing phases."]}}